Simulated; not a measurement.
{"formula": "LiRhO2", "space_group": "R-3m", "property": "electronic permittivity and Born charges", "method": {"name": "HSE06 perturbation theory, with the ions held, on the structure from r²SCAN", "program": "dft", "known_error": "In our tests of HSE06 on 19 crystals without moments, the electronic permittivity was typically 2% from the measured one, and at worst 35% too low."}, "notes": ["The indices and the reflectance, at normal incidence, hold well below the gap and above the vibrations, and the polarisability is by Clausius and Mossotti's relation. A single permittivity is a mean over directions, and the single index and the reflectance follow from the mean electronic permittivity. The principal indices are listed lowest first, and the birefringence is their spread.", "Tensors have x along a and y in the plane of a and b, and a Born tensor is that of the atom at its site's listed position, with a row for each direction of the field.", "The structure's stability wasn't tested in HSE06.", "The remaining notes are on the crystal's structure and ground state.", "In our tests on compounds of Rh, Ir, Pd, Pt or Au with oxygen or a halogen, the gap in r²SCAN was typically 30 to 50% narrower than HSE06's, which may itself be too wide."], "values": {"electronic_permittivity": 5.41, "refractive_index": 2.33, "principal_refractive_indices": [1.907, 2.51, 2.51], "birefringence": 0.603, "reflectance_below_the_gap": 0.159, "electronic_polarisability_Å3_per_formula_unit": 5.34, "electronic_permittivity_tensor": [[6.3, 0, 0], [0, 6.3, 0], [0, 0, 3.64]], "born_charges_e": [{"site": "Li", "mean": 1.4, "tensor": [[1.24, 0, 0], [0, 1.24, 0], [0, 0, 1.72]]}, {"site": "Rh", "mean": 2.76, "tensor": [[3.56, 0, 0], [0, 3.56, 0], [0, 0, 1.17]]}, {"site": "O", "mean": -2.08, "tensor": [[-2.4, 0, 0], [0, -2.4, 0], [0, 0, -1.44]]}]}, "structure": {"cell": {"a": 3.04, "c": 14.09}, "sites": [["Li", "3a", 0, 0, 0], ["Rh", "3b", 0, 0, 0.5], ["O", "6c", 0, 0, 0.2434]], "relaxed_in": "r²SCAN", "starting_structure": "a calculated one from the Materials Project"}, "ground_state": {"method": "r²SCAN", "program": "dft", "energy_above_hull_meV_per_atom": 0, "magnetic_order": "none"}, "run_times": {"this_property": ["HSE06 single point (4 atoms, 108 k-points): 6 s on 16 vCPUs (AMD EPYC).", "HSE06 DFPT permittivity and Born charges with their ground state (4 atoms, 108 k-points, further k-points of its own for the field's response): 8 s on 16 vCPUs (AMD EPYC).", "Together these used 3.7 vCPU-minutes."]}}